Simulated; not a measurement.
{"property": "capture of carriers at a defect's level", "host": "wurtzite AlN", "formula": "AlN", "space_group": "P6_3mc", "defect": "Si on a site of Al next to an interstitial N", "symbol": "Si_Al–N_i", "level": "(-1/-2)", "method": "Every value is calculated by DFT, and not measured, in our plane-wave PAW DFT code. Each is under its method's name: the screened hybrid HSE06; DD-r²SCAN, which is r²SCAN with a share of 1/ε∞ = 0.236 of unscreened exact exchange; the middle-range hybrid HISS; or plain r²SCAN, whose gap is too narrow. The cell has 160 sites, on r²SCAN's lattice, with one mean-value k-point and smooth cutoffs centred on 480 eV (HSE06 and HISS) and 510 eV (DD-r²SCAN and r²SCAN). Each charge's start came from a search of many sites, shapes and spins in r²SCAN and HSE06, on an earlier build. HSE06 relaxed those starts. To find two states that a downhill path joins, one charge's structure is then given the other charge and relaxed. Each method relaxed both states at those spins, and followed each along the line through the minima, with closed shells kept unpolarised. Lower electronic states were searched for at both minima's structures, and not at the other points. The points take a looser SCF tolerance than the default, which moved a test's energy by under 0.2 meV. Where the carrier leaves its orbital on the defect, the difference of the two curves is extended as a straight line. Levels have Kumagai and Oba's correction (Phys. Rev. B 89, 195205), and count from that method's own band edges. The ions beyond the cell are added, as a second vibration that a point charge displaces, to the relaxation energies, Huang–Rhys factors, light, barriers and cross-sections. Cross-sections follow Alkauskas, Yan and Van de Walle (Phys. Rev. B 90, 075202), on each method's anharmonic curves. All take HSE06's electron–phonon coupling with the bands within 26 meV of the edge, uncorrected for the cell's charge, and a point charge's Sommerfeld factor at HSE06's harmonic mean mass. That analysis is by our own code. There is no spin–orbit coupling, dispersion term, vibrational entropy or narrowing of the gap by vibrations.", "lab_check": {"result": "This kind missed most of the marks that were set before it was compared with measurements. Only its levels passed. The figures are HSE06's, mostly for Si, Ge and GaN, and no gate oxide or silicon nitride was checked.", "levels": "Passed in HSE06 and DD-r²SCAN, and missed in the other two. 55 of 57 were found, and missed by 0.13 eV on average (10% of the gap), and by up to 0.67. DD-r²SCAN's missed by 0.13, HISS's by 0.18 and r²SCAN's by 0.28. Differences within a host missed by 0.14 eV, which is 90% of their mean size, though those over 0.2 eV had the right sign in 93% of pairs. The only three in oxides (Ga₂O₃ and ZnO) were all about 0.4 eV too shallow (34 to 71% of their depth). HSE06's gaps of GaN and AlN are 8% too narrow, and the other hybrids' 5 to 16% too wide. Oxides' gaps may be further off.", "relaxation_energies": "Missed. 20 were too large by 0.17 eV on average (53% of the measured mean), as an offset and not a factor, and the other hybrids' were larger still. In GaN about 0.07 eV of that comes from how the measured ones are defined. Changes within a host were good to 28%, and those over 0.1 eV had the right sign in 96% of pairs. Ten phonon energies were 37% too low, largely as they leave out the ions beyond the cell.", "light": "Missed. All 16 energies were too low, by 0.45 eV on average (17%; DD-r²SCAN's missed by 12% and HISS's by 11%) and by up to 1.3 in ZnO, though changes over 0.2 eV within a host all had the right sign. Ten widths in GaN were within 11% on average, but their order was unreliable.", "cross_sections": "Missed badly. 30 of 44 got a value. The 16 that release under three times their relaxation energy were off by a median factor of 10, and by up to 10⁵. The other 14 were off by a median factor of about 6,000, and by up to 10¹⁰ or more, nearly all too low, as were all 7 at attractive centres.", "barriers": "Missed. The cross-sections' own had a value for only 11, which missed by 0.02 eV on average, or as much as their size. Of the 16 classical barriers on the curves, 8 were under 0.1 eV, and the rest were 0.12 to 2.3 eV. So a high barrier or a small cross-section here doesn't show that the real capture is slow."}, "known_error": "A random sample, of 69 levels of 25 defects, was repeated in HSE06 in a cell about twice as large, at one k-point. In gaps over 2 eV the levels moved by 0.3% of the gap on average, the relaxation energies by 1.5% of their mean and the barriers by 5% of theirs. In narrower gaps those were 1.3%, 7% and 27%, the last mostly in a few cases. Cross-sections typically moved under twofold, but at worst by over 10⁵ (in Ge). By the later, fuller set of those repeats, about one in nine distances between the minima, and one in seven Huang–Rhys factors, moved by 10% or more. Searching 26 crossings in all coordinates changed their barriers by about 20% of their mean, and lowered 5 by over 0.1 eV. In a small cell, VASP's HSE06 repeated 172 sums of the two relaxation energies to 0.3% of their mean in the wider gaps, and to 0.5% in the narrower. In one more it ended in another electronic state, and was 55% higher. A barrier that rests on an extended curve is rough. Searching 61 defects again, with three times the random moves, found a lower state at 7 of their 183 stable charges (4%).", "definitions": "Q is the mass-weighted distance along the straight line from the higher charge's minimum (x = 0) to the lower's (x = 1). A charge's relaxation energy is its energy at the other's structure above its own minimum. Its phonon energy is from the cell's curvature along Q about that minimum, and its Huang–Rhys factor counts the phonons in its relaxation. A barrier on the curves is the least classical energy at which the two states meet, with the carrier at its band's edge. Tunnelling or a crossing off the line can make a real activation energy far lower, and a repulsive centre's field adds to it. Marcus's is (released − λ)²/4λ, for the mean relaxation energy λ, where the two are within twofold. A capture is inverted if it releases more than the final charge's relaxation energy. Light's energies are vertical ones, between the level and that band's edge. They're given where they lie in the gap and both charges keep the carrier on the defect, and don't show that it glows. A width is at half height, for a Gaussian. It takes one vibration along the line for all those in the cell, and so is narrower than they would give wherever soft and stiff ones both take part. A cross-section is for direct capture by many phonons alone, into one final structure, and is the coefficient over √(3kT/m), with the density-of-states mass. It leaves out capture through excited or hydrogen-like states, other vibrations, Auger capture and light, so a real one can be far larger. The carrier is taken to be in its band, though many oxides trap holes by themselves. A host's atom between the sites, with an empty site beside it, has sometimes just swung aside by about 1 Å, with its bonds whole. A small v is a vacancy.", "notes_with_values_in_HSE06_unless_they_name_another_method": ["Some of these results are doubtful; see the notes after them."], "band_gap_eV": {"HSE06": 5.59, "DD-r²SCAN": 6.65, "HISS": 6.62, "r²SCAN": 4.91}, "level_above_valence_band_eV": {"HSE06": 5.31, "DD-r²SCAN": 5.97, "HISS": 5.93, "r²SCAN": 4.81}, "distance_between_the_minima_u½Å": {"HSE06": 3.62, "DD-r²SCAN": 3.66, "HISS": 3.7, "r²SCAN": 3.59}, "longest_move_of_an_atom_Å": {"HSE06": 0.65, "DD-r²SCAN": 0.66, "HISS": 0.66, "r²SCAN": 0.64}, "part_of_each_relaxation_energy_from_ions_beyond_the_cell_eV": 0.2, "states": [{"charge": -1, "net_spin_μB": 1, "structure_in_HSE06": "One N lies between the sites, with 1 N at 1.47 Å, 1 Si at 1.71 Å and 3 Al at 2.00 to 2.22 Å. One Si lies 0.52 Å from a 4-fold site of Al, with 4 N at 1.71 to 1.85 Å. Those two atoms are 1.71 Å apart.", "relaxation_energy_eV": {"HSE06": 1.74, "DD-r²SCAN": 1.83, "HISS": 1.88, "r²SCAN": 1.71}, "phonon_energy_meV": {"HSE06": 55, "DD-r²SCAN": 56, "HISS": 57, "r²SCAN": 53}, "Huang_Rhys_factor": {"HSE06": 30.0, "DD-r²SCAN": 31.0, "HISS": 31.0, "r²SCAN": 30.0}}, {"charge": -2, "net_spin_μB": 0, "structure_in_HSE06": "One N lies between the sites, with 1 N at 1.49 Å, 1 Si at 1.71 Å and 2 Al at 1.99 to 2.26 Å. One Si lies 0.61 Å from a 4-fold site of Al, with 3 N at 1.71 to 1.83 Å and 2 Al at 2.53 to 2.55 Å. Those two atoms are 1.71 Å apart. Of the host's other atoms, these have drawn together: Al–N from 3.08 to 1.99 Å.", "relaxation_energy_eV": {"HSE06": 1.37, "DD-r²SCAN": 1.49, "HISS": 1.58, "r²SCAN": 1.3}, "phonon_energy_meV": {"HSE06": 51, "DD-r²SCAN": 53, "HISS": 54, "r²SCAN": 50}, "Huang_Rhys_factor": {"HSE06": 25.0, "DD-r²SCAN": 26.0, "HISS": 27.0, "r²SCAN": 24.0}}], "electron_capture": {"reaction": "Si_Al–N_i(-1) + e⁻ → Si_Al–N_i(-2)", "centre": "repulsive", "energy_released_eV": {"HSE06": 0.28, "DD-r²SCAN": 0.68, "HISS": 0.69, "r²SCAN": 0.09}, "Marcus's_barrier_eV": {"HSE06": 0.26, "DD-r²SCAN": 0.15, "HISS": 0.16, "r²SCAN": 0.33}, "absorbed_light_that_frees_the_carrier_eV": {"HSE06": 2.02, "DD-r²SCAN": 2.5, "HISS": 2.57, "r²SCAN": 1.8}, "direct_multiphonon_cross_section_at_300_K_cm²": {"HSE06": 1.1e-22, "DD-r²SCAN": 9.7e-20, "HISS": 2.8e-20, "r²SCAN": 4.2e-24}, "its_range_among_the_hybrids_in_decades": 2.9, "in_HSE06": {"coupling_eV_per_u½Å": 0.079, "coupling_taken_at": "Si_Al–N_i(-2)", "Sommerfeld_factor_at_300_K": 0.0077, "coefficient_at_300_K_cm³_per_s": 2.3e-15, "cross_section_cm²": {"150 K": "under 1e-24", "450 K": 1.9e-20}, "its_activation_energy_near_300_K_eV": 0.38}}, "hole_capture": {"reaction": "Si_Al–N_i(-2) + h⁺ → Si_Al–N_i(-1)", "centre": "attractive", "energy_released_eV": {"HSE06": 5.31, "DD-r²SCAN": 5.97, "HISS": 5.93, "r²SCAN": 4.81}, "barrier_on_the_curves_eV": {"HSE06": "over 2.5", "DD-r²SCAN": "over 2.5", "HISS": "over 2.5", "r²SCAN": "over 2.5"}, "Marcus's_barrier_eV": {"HSE06": 2.26, "DD-r²SCAN": "over 2.5", "HISS": "over 2.5", "r²SCAN": 1.82}, "emitted_light_eV": {"HSE06": 3.57, "DD-r²SCAN": 4.14, "HISS": 4.05, "r²SCAN": 3.11}, "its_width_at_0_K_eV": {"HSE06": 0.5, "DD-r²SCAN": 0.5, "HISS": 0.5, "r²SCAN": 0.5}, "doubts_on_the_cross_section": "In HSE06 the capture releases over three times its relaxation energy, where one vibration gives far too little, and other routes usually take over. An attractive centre often captures much faster through its hydrogen-like states.", "direct_multiphonon_cross_section_at_300_K_cm²": {"HSE06": "under 1e-24", "DD-r²SCAN": "under 1e-24", "HISS": "under 1e-24", "r²SCAN": "under 1e-24"}, "in_HSE06": {"coupling_eV_per_u½Å": 0.018, "coupling_taken_at": "Si_Al–N_i(-1)", "Sommerfeld_factor_at_300_K": 32.0}}, "agreement_between_methods": {"the_level_lies": {"in the gap's upper half": "HSE06, DD-r²SCAN, HISS and r²SCAN"}, "the_lower_barrier_on_the_curves_is": {"the electron's": "HSE06, DD-r²SCAN, HISS and r²SCAN"}, "the_electron's_capture_is": {"not inverted": "HSE06, DD-r²SCAN, HISS and r²SCAN"}, "the_hole's_capture_is": {"inverted": "HSE06, DD-r²SCAN, HISS and r²SCAN"}, "range_of_λ_among_the_hybrids_as_percent_of_its_mean": 11}, "atoms_in_HSE06": {"orbital_that_takes_the_carrier": "By Löwdin's projections at x = 0.5 and one k-point, which can make like atoms differ, it has 34% on Si1 (mostly p), 12% on N5 (mostly p), 8% on N3 (mostly p), 8% on N4 (mostly p), 6% on Al4 (mostly p) and 6% on Al5 (mostly p), and 4% on the half of the atoms that is furthest from the defect.", "bonds_and_near_distances_that_change_most_Å_from_-1_to_-2": ["Al6–N5 2.872 → 1.990", "N5–Si1 1.849 → 2.638", "Al6–N6 1.922 → 2.115", "Al4–Si1 2.683 → 2.527", "Al5–Si1 2.702 → 2.551", "Al2–N1 2.117 → 2.257"], "columns": "atom | place at x = 0, in Å from the defect's middle | move to x = 1, in Å | moments at x = 0 and 1, in μB | Bader charges likewise", "nearest_atoms": ["N1 | -0.73 -0.44 0.02 | 0.14 0.08 0.14 | 0.00 0.00 | -1.63 -1.59", "Si1 | 0.73 0.44 -0.02 | 0.12 0.06 -0.12 | 0.27 0.00 | 2.52 1.67", "N2 | -1.59 -0.86 -1.09 | 0.12 0.06 0.13 | 0.00 0.00 | -1.69 -1.73", "N3 | 1.89 -0.67 -0.88 | 0.03 -0.03 -0.13 | 0.08 0.00 | -2.50 -2.49", "N4 | 0.34 2.01 -0.87 | -0.01 0.04 -0.12 | 0.08 0.00 | -2.49 -2.48", "N5 | 0.52 0.33 1.81 | -0.15 -0.08 0.63 | 0.07 0.00 | -2.44 -2.44", "Al1 | -1.16 -0.64 1.97 | -0.01 -0.01 0.08 | 0.01 0.00 | 2.50 2.50", "Al2 | -1.25 -2.48 -0.24 | 0.01 -0.01 0.01 | 0.00 0.00 | 2.50 2.49", "Al3 | -2.83 0.22 -0.26 | 0.01 0.01 0.02 | 0.00 0.00 | 2.50 2.49", "Al4 | 3.40 0.29 -0.23 | -0.04 -0.01 0.02 | 0.10 0.00 | 2.47 2.48", "Al5 | 1.93 2.85 -0.23 | -0.03 -0.03 0.03 | 0.09 0.00 | 2.47 2.48", "Al6 | 0.33 0.22 4.68 | -0.01 -0.01 -0.24 | 0.00 0.00 | 2.48 2.50", "N6 | 0.33 0.22 6.60 | 0.00 0.00 -0.05 | 0.00 0.00 | -2.48 -2.47"]}, "curves_in_HSE06": {"columns": "x | Q in u½Å | the cell's energy in eV above its own minimum, of Si_Al–N_i(-1) | of Si_Al–N_i(-2). Brackets mark a point that the curve leaves out, as one charge's electrons are changing their state there or before it, and a dash one that wasn't obtained.", "points": ["-0.53 | -1.91 | 2.669 | (4.260)", "-0.42 | -1.54 | 1.457 | (3.040)", "-0.31 | -1.11 | 0.637 | (2.170)", "-0.21 | -0.77 | 0.269 | (1.730)", "0.00 | 0.00 | 0.000 | 1.174", "0.17 | 0.60 | 0.096 | 0.930", "0.33 | 1.21 | 0.309 | 0.716", "0.50 | 1.81 | 0.570 | 0.494", "0.67 | 2.41 | 0.851 | 0.271", "0.83 | 3.02 | 1.160 | 0.084", "1.00 | 3.62 | 1.542 | 0.000", "1.23 | 4.45 | 2.377 | 0.277", "1.32 | 4.79 | 2.935 | 0.639", "1.44 | 5.22 | 3.980 | 1.463", "1.55 | 5.60 | 5.360 | 2.678"]}, "host_crystal": {"primitive_cell_Å": ["3.1071 0.0000 0.0000", "-1.5536 2.6908 0.0000", "0.0000 0.0000 4.9789"], "supercell_matrix": [[-4, 0, 0], [1, -2, 2], [2, 5, 0]], "nearest_image_Å": 12.4, "means_over_directions_in_r²SCAN": {"optical_permittivity": 4.24, "static_permittivity": 8.23, "mean_longitudinal_optical_phonon_meV": 113}, "masses_of_one_band_and_valley_in_HSE06": {"electron": {"density_of_states": 0.3, "harmonic_mean": 0.3}, "hole": {"density_of_states": 1.6, "harmonic_mean": 0.64}}}, "notes_on_the_results": {"notes_with_values_in_HSE06_unless_they_name_another_method": ["Si_Al–N_i(-1) is never the lowest charge (a negative U), by at least 0.79 eV: 0 and -2 are equal at 4.62 eV from the valence band's edge.", "This Si_Al–N_i(-2) lies 1.48 eV above the lowest that was found at that charge, and so is metastable. The level between the two charges' lowest states is at 3.83 eV from the valence band's edge.", "In HSE06, DD-r²SCAN, HISS and r²SCAN an atom moves by over 0.6 Å, so one straight vibration describes the change only roughly."]}, "run_times": ["HSE06 relaxation and search for lower electronic states in our DFT code, 4 runs (161 atoms): 15 to 20 s each on one H100.", "HSE06 in our DFT code: both charges' relaxations, the points of both curves, and the searches for lower electronic states (161 atoms): 122 s on one H100.", "HSE06 relaxation of the perfect supercell, and band edges in the primitive cell, in our DFT code (160 atoms): 16 s on one H200.", "HSE06 electron–phonon couplings with the band edges in our DFT code (161 atoms): 87 s on one H100.", "DD-r²SCAN in our DFT code: both charges' relaxations, the points of both curves, and the searches for lower electronic states (161 atoms): 178 s on one H100.", "DD-r²SCAN relaxation of the perfect supercell, and band edges in the primitive cell, in our DFT code (160 atoms): 17 s on one H200.", "HISS in our DFT code: both charges' relaxations, the points of both curves, and the searches for lower electronic states (161 atoms): 173 s on one H100.", "HISS relaxation of the perfect supercell, and band edges in the primitive cell, in our DFT code (160 atoms): 34 s on one H200.", "r²SCAN in our DFT code: both charges' relaxations, the points of both curves, and the searches for lower electronic states (161 atoms): 497 s on 32 vCPUs (Intel Xeon 6975P-C).", "r²SCAN relaxation of the perfect supercell, and band edges in the primitive cell, in our DFT code (160 atoms): 12 s on one H200."]}